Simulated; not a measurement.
{"formula": "AgAlS2", "space_group": "I-42d", "property": "relaxed structure and ground state", "method": {"name": "PBEsol", "program": "dft", "in_general": "The crystal is relaxed with density functional theory in a plane-wave PAW code, using PBEsol, a GGA functional, with spin. DFT starts from a learned potential's guess (PET-MAD or PET-OMat) where that lies near the starting structure, and from the starting structure too where the guess goes far. A few collinear magnetic orders are tried wherever a moment survives, and the relaxation keeps the starting symmetry unless such an order lowers it. All this is at 0 K, for perfectly ordered crystals, without zero-point energy, spin–orbit coupling, a Hubbard U or long-range dispersion forces."}, "structure": {"cell": {"a": 5.627, "c": 10.451}, "sites": [["Ag", "4a", 0, 0, 0], ["Al", "4b", 0, 0, 0.5], ["S", "8d", 0.2872, 0.25, 0.125]], "relaxed_in": "PBEsol", "starting_structure": "a measured one from the Crystallography Open Database", "before_relaxation": {"space_group": "I-42d", "cell": {"a": 5.695, "c": 10.26}, "sites": [["Ag", "4a", 0, 0, 0], ["Al", "4b", 0, 0, 0.5], ["S", "8d", 0.3, 0.25, 0.125]]}}, "values": {"volume_Å3_per_atom": 20.68, "density_g_per_cm3": 3.99, "formation_energy_eV_per_atom": -0.756, "band_gap_eV": 1.82, "least_direct_gap_eV": 1.82, "magnetic_order": "none"}, "measured": ["Measured at an unlisted temperature: a = 5.695 Å and c = 10.260 Å (Hahn et al., Zeitschrift für anorganische und allgemeine Chemie, 1953; COD 1509153). The relaxed volume is 0.6% smaller. In the measured cell, the relaxed fractional coordinates put every atom within 0.08 Å of its measured place."], "notes_on_the_results": {"notes": ["Relaxed AgAlS₂: space group I-42d, 8 atoms in the primitive cell, 20.68 Å³ per atom, 3.99 g/cm³", "Neighbours: Ag has 4 S at 2.51 Å [AgS₄ tetrahedron, angles 106 to 117°]. Al has 4 S at 2.26 Å [AlS₄ tetrahedron]. S has 2 Al at 2.26 Å (116° apart) and 2 Ag at 2.51 Å. The shortest Ag–Ag distance is 3.84 Å, Ag–Al 3.84 Å and Al–Al 3.84 Å.", "Formation energy: −0.756 eV per atom, from fcc Ag (space group Fm-3m), fcc Al (space group Fm-3m) and orthorhombic S₈ (space group Fddd).", "Magnetism: no moments survive from a start with parallel spins.", "Band gap (PBEsol): 1.82 eV, direct, at Γ."]}, "run_times": {"this_calculation": ["PBEsol single point, 2 runs (8 atoms): 7 s (75 k-points, spin-polarised) and 8 s (245 k-points) on 4 vCPUs (Intel Xeon).", "PBEsol relaxation (8 atoms, 75 k-points, 5 steps): 7 s on 4 vCPUs (Intel Xeon).", "PBEsol single point with band energies, 2 runs (8 atoms, 75 k-points): 6 s (bands at 3 k-points) and 11 s (bands at 61 k-points) on 4 vCPUs (Intel Xeon).", "Together these used 2.6 vCPU-minutes."]}}